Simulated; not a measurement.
{"material": "A free film of α (corundum, R-3c) Ga2O3 with (11-20) faces, 7 layers of cations thick, at its crystal's own lattice, bare", "series": ["A free film of α (corundum, R-3c) Ga2O3 with (11-20) faces, at its crystal's own lattice, bare. What changes is the thickness."], "method": "Plane-wave PAW DFT in VASP 6.6.1, with static nuclei and a 600 eV cutoff, on a neutral periodic film of Ga28O42 with 14 Å of vacuum and a dipole correction. It was cut from the crystal's r²SCAN+rVV10 structure (indexed on a cell of 4.991, 4.991 and 13.437 Å at 90.0°, 90.0° and 120.0°), with a face of 5.326 × 7.299 Å at 84.9°. Energies are on a 2×2 k-mesh that is shifted off Γ. Levels are on a 4×2 one with Γ, which can miss a band's edge, and so are HSE06's energies, as differences from r²SCAN+rVV10's. One-shot HSE06 is HSE06's energy and levels on r²SCAN+rVV10's orbitals, without self-consistency. There is no vibrational energy, substrate or electrode. The learned potential PET-MAD, with an electrostatic term of ours, relaxed 263 arrangements of a face on 1 cut between the layers of cations, with the inside held, and then 34 whole films. It also relaxed 6 starts made from the forms that like films take at another thickness or strain, in a smaller cell or in a like compound. With steps from PET-MAD, r²SCAN+rVV10 relaxed 6 structures, and this is the lowest that keeps the phase. The others ended +0.00, +0.00, +0.00, +0.19 and +0.39 eV from it. No larger cell was searched, and no other phase unless this film or a like one fell into it. Every atom was free, with no symmetry. The other functionals' values are single points on that structure and on its crystal's. By our own marks, a film keeps its phase if at most a twentieth of its middle layers' bonds break, as few are new, and as vectors they lie within 0.35 Å of the crystal's on average. A bond that moves by over 1.2 Å counts as broken.", "known_errors": ["r²SCAN+rVV10's bare surface energies, as means over Wulff shapes, against 17 measured on oxides, nearly all by calorimetry on powders: 28% off on average (our mark is 25%), and 7 are too large in size; the changes between them are 79% off (mark 50%), and 37 of 49 go the right way. This missed our marks. The measurements disagree too: monoclinic ZrO2 has 3.45 J/m² by its heat of solution (Radha et al., 2009), and 1.93 by that of adsorbing water (Drazin and Castro, 2015).", "r²SCAN+rVV10's shifts of the outer atoms, against 18 from diffraction on TiO2, Al2O3, MgO and ZnO: 64% off on average (our mark is 40%), and 12 are too large in size; 16 of 18 have the right sign. This missed our marks.", "The crystals' ionisation energies in HSE06, one-shot or self-consistent, against 9 from photoemission on oxides and GaN: 7% off on average (our mark is 10%), and 3 are too large in size; the changes between them are 71% off (mark 50%), and 24 of 27 go the right way. This missed our marks.", "A search with twice the effort, from another seed, found a lower form, by over 0.02 J/m², in 0 of 40 bare films that keep their phase. The largest gain was 0.00 J/m², or 0% of their mean surface energy.", "The records give the forms so found, but a film with no such start may have missed as much.", "In PBEsol, Quantum ESPRESSO's energies for each area differ from VASP's by 1.1% on average, in 82 of our bare films.", "On average over the 11 of our bare Ga2O3 films that had both, one-shot HSE06 differs from self-consistent HSE06 by 0.3% in the energy for each area, +0.09 eV (+1.2%) in the ionisation energy and +0.02 eV (+0.5%) in the gap."], "thickness_at_the_crystal's_density_nm": 1.75, "r²SCAN+rVV10_phase": "Of the 96 bonds that its middle has as cut, it has broken 0, and it has made 0 new. As vectors they lie 0.05 Å from the crystal's. The coordination there is 5.7. So it keeps its phase.", "energies": {"about": "The film's energy over that of its crystal, for the area of its two faces, so it's their mean.", "surface_energy_J_per_m2": {"r²SCAN+rVV10": 1.908, "r²SCAN": 1.628, "PBEsol": 1.459, "LDA": 1.761, "one-shot HSE06": 1.424, "spread_as_percent_of_the_main_value": 25}, "the_compound's_usual_phase": "β (C2/m)", "the_film's_energy_over_that_phase's_crystal_meV_per_cation": {"r²SCAN+rVV10": 328.0, "r²SCAN": 309.6, "PBEsol": 276.6, "LDA": 297.9, "one-shot HSE06": 318.2}, "its_own_crystal's_part_of_that_meV_per_cation": {"r²SCAN+rVV10": -1.3, "r²SCAN": 28.6, "PBEsol": 24.7, "LDA": -6.1, "one-shot HSE06": 72.4}}, "r²SCAN+rVV10_stress": {"about": "The film's stress beyond its crystal's, as the mean of its two faces. It's positive where a face would shrink, and x is along the cell's first axis.", "surface_stress_N_per_m": {"xx": 1.39, "yy": 3.82, "xy": -1.12}}, "levels_eV": {"the_top's_vacuum_over_the_bottom's": {"r²SCAN+rVV10": 0.0, "r²SCAN": 0.0, "PBEsol": 0.0, "LDA": 0.0}, "about_the_edges": "Against the vacuum beside each face. The film's own edges are its last filled and first empty levels, wherever in the film they lie. The crystal's edges are those of the bulk, placed by the mean potential at the middle layers' cations, so they leave out surface states and confinement.", "the_film's_own_edges": {"r²SCAN+rVV10": {"top": {"ionisation_energy": 7.43, "electron_affinity": 4.97}, "bottom": {"ionisation_energy": 7.43, "electron_affinity": 4.97}, "gap": 2.46}, "one-shot HSE06": {"top": {"ionisation_energy": 8.27, "electron_affinity": 4.68}, "bottom": {"ionisation_energy": 8.27, "electron_affinity": 4.68}, "gap": 3.59}}, "the_crystal's_edges": {"r²SCAN+rVV10": {"top": {"ionisation_energy": 8.34, "electron_affinity": 4.86}, "bottom": {"ionisation_energy": 8.34, "electron_affinity": 4.86}, "gap": 3.48}, "one-shot HSE06": {"top": {"ionisation_energy": 9.12, "electron_affinity": 4.56}, "bottom": {"ionisation_energy": 9.12, "electron_affinity": 4.56}, "gap": 4.56}}}, "r²SCAN+rVV10_structure": {"about": "Coordinations are Hoppe's effective ones, with their weighted bond lengths. An anion's charge is Bader's, with its hydrogens'. A face's anions are those down to 1.2 Å under its outer layer of cations.", "space_group_within_0.05_A": "Pc", "its_cut_leaves_two_like_faces": true, "the_crystal": {"coordination": 5.7, "bond_A": 1.984, "bader_charge_e": 1.98, "anions": ["6 O on 4 cations at 2.00 Å, -1.32 e"]}, "layers_of_cations_from_the_top": {"coordination": [4.3, 5.4, 5.7, 5.7, 5.7, 5.4, 4.3], "bond_A": [1.93, 1.967, 1.985, 1.983, 1.985, 1.967, 1.93], "bader_charge_e": [1.91, 1.97, 1.98, 1.98, 1.98, 1.97, 1.91]}, "spacings_between_them_A": [2.58, 2.499, 2.495, 2.495, 2.499, 2.58], "their_changes_from_the_crystal's_percent": [3.4, 0.1, 0.0, 0.0, 0.2, 3.4], "each_face's_anions_and_any_foreign_ones_inside": {"top": ["1 O on 2 cations at 1.81 Å, -1.23 e", "3 O on 3 cations at 1.97 Å, -1.26 e", "2 O on 4 cations at 2.05 Å, -1.30 e"], "bottom": ["1 O on 2 cations at 1.81 Å, -1.23 e", "3 O on 3 cations at 1.97 Å, -1.26 e", "2 O on 4 cations at 2.05 Å, -1.30 e"]}, "cell_A": [[5.326, 0.0, 0.0], [0.649, 7.27, 0.0], [0.0, 0.0, 30.8]], "fractional_positions": {"O": "0.4832 0.3696 0.7728; 0.8324 0.9780 0.7726; 0.0029 0.6037 0.7695; 0.2507 0.1083 0.7298; 0.4388 0.7327 0.7251; 0.8408 0.3731 0.7168; 0.9919 0.7683 0.6902; 0.3368 0.4071 0.6852; 0.6537 0.0957 0.6835; 0.3553 0.9005 0.6392; 0.6532 0.6014 0.6389; 0.0138 0.2436 0.6307; 0.5142 0.2516 0.6120; 0.1557 0.5989 0.6059; 0.8557 0.9014 0.6034; 0.8605 0.3997 0.5567; 0.1640 0.0962 0.5567; 0.5085 0.7481 0.5496; 0.0097 0.7478 0.5314; 0.3591 0.4000 0.5247; 0.6618 0.0973 0.5240; 0.6619 0.5973 0.4761; 0.3592 0.9000 0.4753; 0.0098 0.2478 0.4686; 0.5088 0.2481 0.4504; 0.1642 0.5962 0.4434; 0.8607 0.8997 0.4433; 0.8561 0.4013 0.3966; 0.1561 0.0989 0.3942; 0.5146 0.7515 0.3880; 0.0143 0.7435 0.3693; 0.6536 0.1013 0.3612; 0.3558 0.4004 0.3608; 0.6541 0.5956 0.3165; 0.3373 0.9070 0.3148; 0.9924 0.2681 0.3098; 0.8414 0.8729 0.2832; 0.4393 0.2326 0.2750; 0.2512 0.6082 0.2702; 0.0035 0.1035 0.2305; 0.8329 0.4778 0.2275; 0.4838 0.8694 0.2272", "Ga": "0.6734 0.5647 0.7518; 0.6227 0.1445 0.7453; 0.0974 0.8490 0.7450; 0.1726 0.3885 0.7416; 0.2912 0.1434 0.6661; 0.2849 0.6517 0.6638; 0.7156 0.3509 0.6600; 0.7164 0.8591 0.6588; 0.2236 0.3544 0.5818; 0.2191 0.8530 0.5812; 0.7981 0.6419 0.5811; 0.8009 0.1447 0.5800; 0.2987 0.1428 0.5001; 0.7204 0.8539 0.5001; 0.7204 0.3539 0.5000; 0.2987 0.6429 0.4999; 0.8012 0.6446 0.4200; 0.7986 0.1419 0.4190; 0.2195 0.3530 0.4188; 0.2239 0.8543 0.4183; 0.7169 0.3589 0.3412; 0.7159 0.8507 0.3401; 0.2854 0.1516 0.3363; 0.2915 0.6433 0.3339; 0.1732 0.8882 0.2584; 0.0979 0.3488 0.2550; 0.6233 0.6444 0.2548; 0.6739 0.0645 0.2482"}}, "run_times": ["a crystal's r²SCAN+rVV10 relaxation in VASP, with steps from PET-MAD, 2 runs (10 atoms): 616 to 629 s each on 16 vCPUs (AMD EPYC).", "a search of the faces with the learned potential PET-MAD, 2 runs (70 atoms): 148 to 344 s each on 16 vCPUs (AMD EPYC).", "a film's r²SCAN+rVV10 relaxation in VASP, with steps from PET-MAD, 9 runs (70 atoms): 703 to 2,328 s each on 32 vCPUs (AMD EPYC, Intel Xeon).", "relaxations with the learned potential PET-MAD (70 atoms): 49 s on 8 vCPUs (AMD EPYC).", "a film's single points in VASP, in r²SCAN+rVV10, r²SCAN, PBEsol and the LDA, with Bader's charges by critic2 (70 atoms): 1,290 s on 32 vCPUs (AMD EPYC).", "a film's one-shot HSE06 single point in VASP, after one in r²SCAN+rVV10 (70 atoms): 1,280 s on 32 vCPUs (Intel Xeon).", "a crystal's single points in VASP, in r²SCAN+rVV10, r²SCAN, PBEsol and the LDA, with Bader's charges by critic2 (10 atoms): 400 s on 8 vCPUs (AMD EPYC).", "a crystal's one-shot HSE06 single point in VASP, after one in r²SCAN+rVV10, 3 runs (10 atoms): 357 to 539 s each on 16 vCPUs (AMD EPYC, Intel Xeon).", "a crystal's single points in VASP, in r²SCAN+rVV10, r²SCAN, PBEsol and the LDA, with Bader's charges by critic2, 2 runs (10 atoms): 281 to 400 s each on 16 vCPUs (AMD EPYC, Intel Xeon)."]}